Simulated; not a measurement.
{"formula": "Ce3Al", "space_group": "P6_3/mmc", "property": "sound speeds, the Debye temperature, and rough estimates of the thermal conductivity", "method": {"name": "Christoffel's equation for sound, starting from the crystal as relaxed in SCAN", "program": "VASP 6.6.1", "run_in": "SCAN", "by_quantity": ["Debye temperature, longitudinal speed of sound, transverse speed of sound: SCAN, from the elastic constants"], "in_general": "The elastic constants, from strained cells in the ground state's own method, give the speeds and the Debye temperature. Cahill's model gives the conductivity of a glass, and Slack's formula a rough one for the crystal, with no scattering calculated and the anharmonicity guessed from Poisson's ratio. In our test on 51 measured crystals, with r²SCAN's elastic constants, Slack's was typically off by a factor of 2.6, either way. The ground state's own program gives the stresses. Our own scripts fit the elastic constants to them, and apply the published formulas."}, "values": {"longitudinal_sound_speed_of_a_polycrystal_in_km/s": 3.12, "shear_sound_speed_of_a_polycrystal_in_km/s": 1.78, "Debye_mean_of_the_sound_speeds_in_km/s": 1.94, "highest_sound_speed_in_any_direction_in_km/s": 3.54, "lowest_sound_speed_in_any_direction_in_km/s": 1.38, "acoustic_impedance_of_a_polycrystal_in_MRayl": 22.1, "Debye_temperature_from_the_elastic_constants_in_K": 194, "least_lattice_thermal_conductivity_at_300_K_by_Cahill's_model_in_W/(m_K)": 0.41, "lattice_thermal_conductivity_at_300_K_by_Slack's_formula_in_W/(m_K)": null}, "structure": {"cell": {"a": 6.72, "c": 5.356}, "sites": [["Ce", "6h", 0.8233, 0.6466, 0.25], ["Al", "2c", "1/3", "2/3", 0.25]], "relaxed_in": "SCAN", "starting_structure": "a measured one from the Crystallography Open Database"}, "notes_on_the_results": {"notes": ["Sound, from the elastic constants by VASP's SCAN: in a polycrystal 3.12 km/s lengthwise and 1.78 in shear, from a bulk modulus of 39.0 GPa, a shear modulus of 22.5 GPa and a density of 7.09 g/cm³. Its acoustic impedance is 22.1 MRayl.", "The three waves' speeds in km/s are 3.54, 1.99 and 1.38 along a; 3.29, 1.38 and 1.38 along c. Over all directions they range from 1.38 to 3.54.", "Debye temperature: 194 K, from a mean speed of 1.94 km/s, which is over the single crystal's directions and weights the slowest waves most.", "Cahill's model gives 0.41 W/(m K) at 300 K for the conductivity that its lattice would have as a glass, which is roughly the least that it could have.", "In SCAN it is a metal, whose electrons carry and scatter heat, so Slack's estimate is left out."]}, "run_times": {"this_calculation": ["The learned potential PET-OMat, finite-difference Hessian to precondition DFT's relaxation, 5 runs (8 atoms): 9 to 10 s each on 4 vCPUs (AMD EPYC), summing to 49 s.", "VASP, SCAN relaxation in a fixed cell for the elastic constants, 3 runs (8 atoms, 1,300 k-points, spin-polarised, 3 steps): 34 to 45 min each on 16 vCPUs, summing to 2.0 h.", "VASP, SCAN relaxation in a fixed cell for the elastic constants, 2 runs (8 atoms, 1,300 k-points, spin-polarised, 7 steps): 2.6 to 4.2 h each on 32 vCPUs.", "Together these used 251 vCPU-hours."]}}